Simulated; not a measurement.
{"formula": "Sr2Au4Al3Sn", "space_group": "P-4m2", "property": "electric field gradients and quadrupole couplings", "method": {"name": "r²SCAN", "program": "dft", "known_error": "These runs use's own PAW data, which differ from the ground state's."}, "notes": ["The gradients are for atoms at rest. Vzz is the tensor's principal value of largest size. A coupling is the size of eQVzz/h, for the isotope's tabulated quadrupole moment Q (Stone, IAEA, INDC(NDS)-0833, 2021). A site's number counts its element's sites in the structure's order.", "Spin–orbit coupling is left out, which can move the gradients at and beside Au and Sn. In our tests it moved some heavy elements' by next to nothing, and Bi's in Bi₂Se₃ by over half."], "caution": "Some of these results are doubtful; see the notes after them.", "values": {"sites": {"Sr": {"Vzz_1e21_V_per_m2": 2.2, "asymmetry": 0.49, "isotope": "87Sr", "quadrupole_coupling_size_MHz": 16.2, "highest_NQR_line_MHz": 2.65}, "Au1": {"Vzz_1e21_V_per_m2": 5.83, "asymmetry": 0.0, "Vzz_axis": "along c", "isotope": "197Au", "quadrupole_coupling_size_MHz": 77.1, "highest_NQR_line_MHz": 38.6}, "Au2": {"Vzz_1e21_V_per_m2": 7.91, "asymmetry": 0.0, "Vzz_axis": "along c", "isotope": "197Au", "quadrupole_coupling_size_MHz": 105, "highest_NQR_line_MHz": 52.3}, "Au3": {"Vzz_1e21_V_per_m2": 4.81, "asymmetry": 0.71, "Vzz_axis": "at right angles to c", "isotope": "197Au", "quadrupole_coupling_size_MHz": 63.7, "highest_NQR_line_MHz": 34.4}, "Al1": {"Vzz_1e21_V_per_m2": -1.82, "asymmetry": 0.0, "isotope": "27Al", "quadrupole_coupling_size_MHz": 6.45, "highest_NQR_line_MHz": 1.94}, "Al2": {"Vzz_1e21_V_per_m2": -0.57, "asymmetry": 0.2, "isotope": "27Al", "quadrupole_coupling_size_MHz": 2.0, "highest_NQR_line_MHz": 0.596}, "Sn": {"Vzz_1e21_V_per_m2": -8.43, "asymmetry": 0.0}}}, "structure": {"cell": {"a": 4.537, "c": 10.737}, "sites": [["Sr", "2g", 0, 0.5, 0.2441], ["Au", "1a", 0, 0, 0], ["Au", "1b", 0.5, 0.5, 0], ["Au", "2g", 0, 0.5, 0.6452], ["Al", "1c", 0.5, 0.5, 0.5], ["Al", "2g", 0, 0.5, 0.883], ["Sn", "1d", 0, 0, 0.5]], "relaxed_in": "r²SCAN", "starting_structure": "a calculated one from the Alexandria database"}, "ground_state": {"method": "r²SCAN", "program": "dft", "energy_above_hull_meV_per_atom": 40, "magnetic_order": "none"}, "notes_on_the_results": {"notes": ["At Au3, a coarser mesh of k-points changes the gradient by 7%.", "By Löwdin's projections in the DFT code, Au1's d orbitals hold 9.61 electrons, and dxy + dx²−y² − (dxz + dyz)/2 − dz² is −0.01, with z along the axis of Vzz; Au2's d orbitals hold 9.61 electrons, and dxy + dx²−y² − (dxz + dyz)/2 − dz² is −0.01, with z along the axis of Vzz; Au3's d orbitals hold 9.58 electrons, and dxy + dx²−y² − (dxz + dyz)/2 − dz² is +0.01, with z along the axis of Vzz. These counts move charge from anions to cations, so they compare only between sites with like neighbours, and to about 0.03 electron. A positive imbalance makes Vzz more positive, but uneven p orbitals, which aren't counted, often outweigh it.", "The gradient at Au1, Au2 and Au3 is less sure than the known error says. Those of linear gold(I) were 11 to 38% too small, and those of square-planar gold(III) up to 1.9 mm/s off, most of all where the measured one is near zero.", "At Sr, Al1, Al2 and Sn, a coarser mesh of k-points may change the gradient by up to a quarter, or by 0.04 × 10²¹ V/m² where it is small."]}, "run_times": {"this_property": ["r²SCAN single point with electric field gradients (10 atoms, 1,800 k-points): 3.1 min on 4 vCPUs (Intel Xeon).", "r²SCAN single point with electric field gradients on a coarser k-mesh as a check (10 atoms, 784 k-points): 25 s on 4 vCPUs (AMD EPYC).", "r²SCAN single point (10 atoms, 384 k-points): 35 s on 4 vCPUs (AMD EPYC).", "Together these used 16 vCPU-minutes."]}}